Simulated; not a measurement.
{"formula": "ZrTi2Ge", "space_group": "Cmcm", "property": "magnetic ground state among collinear orders", "method": {"name": "r²SCAN", "program": "dft", "known_error": "On metals with no moment on V to Ni or in an f shell in our tests, it told rightly whether a magnet has a net moment or is an antiferromagnet in 4 of 7, gave moments to 7 of 18 that have no magnetic order, and made weak magnets' moments several times too large. Its competing phases and elements may have used any of our builds. Put on one zero, their energies agreed within 0.13 meV per atom in nine of ten, but about one magnetic run in fifty ended in another state."}, "caution": "Some of these results are doubtful; see the notes after them.", "structure": {"cell": {"a": 3.533, "b": 10.263, "c": 8.018}, "sites": [["Zr", "4c", 0, 0.056, 0.25], ["Ti", "8f", 0, 0.3623, 0.0406], ["Ge", "4c", 0, 0.7688, 0.25]], "relaxed_in": "r²SCAN", "starting_structure": "a calculated one from the Alexandria database"}, "values": {"magnetic_order": "none", "kind_of_order_is_decided_in_this_method": true, "net_moment_μB_per_formula_unit": 0.0}, "ground_state": {"method": "r²SCAN", "program": "dft", "energy_above_hull_meV_per_atom": 95}, "notes_on_the_results": {"notes": ["Another structure of this formula, one from Alexandria in space group Cmcm too but with its atoms arranged differently, lies 91 meV per atom below the crystal.", "No lower state came from starting with parallel or opposed spins."]}}